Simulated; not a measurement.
{"material": "amorphous Si₃₇Ta₃₄Hf₂₉ oxide", "nominal_atomic_percent": {"Hf": 9.15, "O": 68.45, "Si": 11.67, "Ta": 10.73}, "how_its_cells_were_made": "The learned potential PET-MAD-S 1.6 cooled 6 melts of about 100 atoms (starting temperature 4200 to 4500 K) at 93 to 99 K/ps, with its pressure corrected to DFT's, to 45% of their starting temperature, and then to 300 K in a few ps. VASP, in r²SCAN+rVV10 without spin, then relaxed each glass's atoms and volume at 0 K. Springs kept the hot anions from pairing. So fast a quench leaves more disorder than a real glass has, and the composition may really crystallise or unmix.", "cell": "Number 5 of 6. One cell's values scatter about the glass's.", "atoms_in_the_cell": {"Hf": 9, "O": 70, "Si": 11, "Ta": 12}, "structure": {"method": "A learned potential's quench, last relaxed in r²SCAN+rVV10 by our DFT code.", "cubic_cell_side_angstrom": 11.058, "positions_angstrom": {"Hf": [[1.17, 4.69, 0.4], [2.23, 8.7, 8.24], [0.95, 9.67, 0.74], [9.23, 2.89, 7.0], [4.68, 4.43, 0.41], [0.85, 0.82, 3.35], [5.81, 3.95, 5.83], [8.4, 0.39, 8.75], [6.53, 1.3, 0.76]], "O": [[9.01, 4.34, 3.15], [5.69, 2.3, 4.63], [3.4, 10.8, 0.98], [9.36, 9.69, 8.58], [1.43, 10.48, 7.88], [10.24, 4.15, 8.14], [8.37, 1.76, 4.1], [10.59, 0.14, 4.8], [0.54, 5.77, 9.95], [8.58, 0.88, 6.7], [10.99, 3.09, 0.12], [5.41, 5.24, 2.11], [3.98, 0.71, 9.69], [4.15, 9.48, 7.93], [5.46, 3.14, 7.93], [9.29, 6.66, 7.71], [2.19, 8.86, 10.23], [6.21, 3.19, 10.58], [6.38, 7.45, 8.57], [6.4, 5.49, 4.6], [6.76, 8.15, 3.19], [8.26, 9.34, 6.1], [2.17, 1.96, 7.28], [10.67, 8.42, 5.66], [2.03, 1.79, 4.59], [10.2, 3.16, 5.28], [3.06, 5.98, 0.45], [10.46, 1.45, 8.25], [0.42, 7.81, 8.11], [1.67, 10.14, 2.79], [7.64, 3.79, 6.39], [4.62, 8.14, 1.86], [8.24, 2.11, 1.33], [0.26, 5.23, 2.03], [2.35, 8.35, 1.45], [3.68, 3.39, 6.12], [10.71, 0.04, 1.63], [7.14, 5.01, 9.06], [8.47, 10.05, 3.4], [7.91, 2.46, 8.71], [10.53, 2.29, 2.8], [6.43, 10.82, 5.21], [6.51, 10.67, 1.82], [1.8, 1.59, 1.76], [4.91, 5.55, 6.95], [9.02, 6.44, 1.56], [4.71, 2.09, 1.09], [4.07, 0.75, 5.92], [1.52, 7.3, 4.25], [8.11, 8.87, 1.04], [1.95, 4.85, 7.87], [8.3, 7.07, 10.28], [6.62, 10.37, 7.82], [0.33, 5.92, 6.13], [9.38, 0.66, 10.46], [10.06, 6.6, 3.92], [6.73, 0.33, 10.07], [5.76, 8.35, 6.14], [1.25, 0.38, 10.51], [10.55, 8.36, 0.37], [4.0, 6.55, 4.28], [3.63, 7.24, 9.04], [2.96, 7.61, 6.51], [2.27, 2.55, 9.57], [4.07, 4.51, 9.55], [4.5, 0.15, 3.4], [2.85, 3.58, 0.73], [5.63, 6.34, 10.82], [5.02, 9.09, 10.5], [3.48, 9.06, 4.37]], "Si": [[9.88, 5.63, 2.65], [0.12, 7.02, 4.99], [2.96, 1.94, 5.85], [6.88, 6.45, 9.77], [2.95, 7.63, 4.87], [5.18, 0.78, 4.72], [7.4, 9.42, 2.36], [6.66, 3.46, 9.03], [9.07, 7.69, 0.52], [6.67, 9.65, 6.35], [9.48, 2.96, 3.86]], "Ta": [[0.14, 5.69, 8.07], [4.83, 7.27, 7.5], [1.13, 1.05, 8.72], [5.64, 6.58, 3.34], [8.79, 0.09, 4.9], [10.0, 1.65, 0.83], [2.96, 1.58, 0.35], [3.65, 7.71, 0.08], [9.73, 8.37, 7.32], [5.14, 10.41, 9.26], [3.59, 9.7, 2.55], [3.29, 3.64, 8.17]]}}, "density": {"method": "The volume that VASP's r²SCAN+rVV10 gave after the learned potential's quench.", "known_error": "It was 4% from the measured density (root mean square) in 45 oxide glasses and dense films.", "g_per_cm3": 6.39}, "thermal_conductivity": {"method": "Calculated by the harmonic theory of Allen and Feldman, in r²SCAN+rVV10 without spin, by our plane-wave PAW DFT code. That relaxed the cell's atoms again at its volume, to 0.003 eV/Å, and found its force constants by perturbation theory, at 500 eV and Γ. They were interpolated to 4×4×4 wavevectors, with the long-ranged forces of the Born charges. A mode's diffusivity sums its couplings to the others by the heat flux, and we gave that sum's delta function a Gaussian's standard deviation of 1.2 meV, which is four spacings of the lower half of the modes. The modes have Bose–Einstein statistics, and the structure is frozen at every temperature. Anharmonicity, the long free paths of sound waves, any electrons' heat and a film's interfaces are left out.", "known_error": "It usually reads low, and it failed its check on films. For about 55 bulk oxide glasses at room temperature, it gave a median 0.8 of the measured value, and 0.65 to 1.1 for eight in ten. About a quarter of those were measured as diffusivities, which we multiplied by our own heat capacities. For 19 oxide and nitride films the median was 0.8 too, but that range was 0.5 to 1.6, and it predicted the changes between one laboratory's films no better than assuming none. In–Zn and In–Ga–Zn oxides read 0.45 to 0.75, and no oxide of Hf or Zr could be checked. Other temperatures are nearly unchecked, and the cold values can be much lower still, as Si₃N₄'s was at 100 K.", "at_300_k_w_per_m_k": 0.664, "along_x_y_and_z_at_300_k_w_per_m_k": [0.631, 0.679, 0.683], "by_temperature_w_per_m_k": {"100 K": 0.345, "150 K": 0.462, "200 K": 0.548, "250 K": 0.613, "300 K": 0.664, "400 K": 0.736, "500 K": 0.78, "600 K": 0.808}}, "dielectric_response": {"method": "Perturbation theory in r²SCAN+rVV10 by our DFT code, on a shifted 2×2×2 mesh, with the ions' part from the harmonic modes at Γ. One soft mode can dominate that part in a cell.", "known_error": "These weren't themselves checked against measurements. In 356 oxide cells both constants were a median 2% above those of a method in VASP, whose static constant erred by about 25% against measured oxides. That one was 1.6 to 1.8 times too high for five of nine films with much La or Zr, and only 0.4 to 0.6 of the four highest measured constants, those of Nb₂O₅, SrTa₂O₆, LaLuO₃ and a bismuth borate.", "electronic_dielectric_constant": 3.56, "static_dielectric_constant": 11.9, "mean_born_charges_e": {"Hf": 5.1, "O": -2.17, "Si": 3.7, "Ta": 5.43}}, "run_times": ["r²SCAN+rVV10 relaxation, perturbation theory with a field and Allen–Feldman sums in our DFT code (102 atoms): 618 s on 16 vCPUs (AMD EPYC)."]}